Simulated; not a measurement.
{"formula": "Ba3Ag2In9", "space_group": "Immm", "property": "optical response and colour of a metal", "method": {"name": "r²SCAN", "program": "dft", "known_error": "In our tests on 21 metals, its reflectance near 633 nm missed the measured one by 4 percentage points in the median, but by 19 to 28 in copper, TiN and AuAl₂, and in an earlier test by 38 in VN."}, "notes": ["The spectrum is that of independent particles, without local fields or spin–orbit coupling. The free electrons' damping isn't calculated, but taken as 0.1 eV. The transitions between bands are smeared by 0.1 eV, and their lifetimes, which would smooth peaks and dips, are left out.", "A reflectance is a flat surface's at normal incidence, and the colour is that of its mirror reflection in daylight. They and ε are means over polarisations. The film is free-standing and has that mean ε, and the sunlight is AM1.5G. The sphere is far smaller than the wavelength, and a value for a range is a mean over photon energy.", "The lowest plasmon is taken as the first energy at which ε₁ rises through zero with an ε₂ under 2, or under 5 if that zero is sharp. The strongest peak of energy loss can lie far higher. Over 8 eV ε₁ often grazes zero, so the plasmon can be many eV wide, and another zero could have counted. Its energy hasn't been tested against measurement."], "values": {"unscreened_plasma_energy_of_free_electrons_eV": 2.99, "least_unscreened_plasma_energy_over_polarisations_eV": 2.48, "polarisation_of_plasmon_and_onset": "along a", "lowest_plasmon_eV": 10.34, "interband_onset_eV": null, "reflectance_percent": {"450 nm": 62, "550 nm": 63, "633 nm": 62, "650 nm": 62}, "permittivity_at_633_nm": {"ε1": -5.2, "ε2": 26}, "interband_ε2": {"0.5 eV": 63, "0.75 eV": 43, "1 eV": 40, "1.25 eV": 40, "1.5 eV": 32, "2 eV": 25, "3 eV": 12, "5 eV": 3.8}, "plasmonic_quality_−ε1/ε2_at_633_nm": 0.2, "colour_CIELAB": {"L*": 83, "a*": 0, "b*": 1, "C*": 1}, "sunlight_absorbed_by_an_opaque_piece_percent": 37, "daylight_through_a_10_nm_film_percent": 19, "width_of_hyperbolic_range_eV": 0.0, "absorption_of_a_small_sphere_in_water_um2_per_um3": {"400 to 700 nm": 15, "700 to 1350 nm": 4.2}, "mean_interband_ε2_from_800_to_2500_nm": 42}, "structure": {"cell": {"a": 5.003, "b": 10.893, "c": 14.534}, "sites": [["Ba", "2a", 0, 0, 0], ["Ba", "4i", 0, 0, 0.3057], ["Ag", "4h", 0, 0.1977, 0.5], ["In", "2d", 0.5, 0, 0.5], ["In", "8l", 0, 0.2805, 0.1394], ["In", "8l", 0, 0.3631, 0.3429]], "relaxed_in": "r²SCAN", "starting_structure": "a calculated one from the Alexandria database"}, "ground_state": {"method": "r²SCAN", "program": "dft", "energy_above_hull_meV_per_atom": 38, "magnetic_order": "none"}, "notes_on_the_results": {"notes": ["The free electrons' plasma energy is 2.99 eV (3.3 along a, 2.5 along b and 3.1 along c). The plasmon is given for light polarised along a, where the crystal conducts best. That polarisation's ε₁ first rises through zero at 0.92 eV, but with an ε₂ of 30 that is too damped to count as a plasmon. The lowest zero that is sharp, or has little loss, is the plasmon at 10.34 eV.", "For light polarised along a, the ε₂ of the transitions between bands is already over 1 at 0.3 eV, the lowest energy that is looked at, so no onset is given. A clear window, in which it stays under 1 just above the plasmon, is looked for only where the plasmon lies under 5 eV.", "At 633 nm, depending on the polarisation, it reflects 59% along a, 63% along b and 64% along c, a contrast of 5 points.", "The absorption of a small sphere of it in water has no strong, clear peak between 0.5 and 5 eV, but rises to 140 μm² per μm³ by 5 eV. The sphere's plasmon needs ε₁ near −3.5 and a small ε₂.", "From 1.12 eV to 1.95 eV, ε₁ is negative for one polarisation and positive for another, and that is the widest of several such stretches. But to count as hyperbolic it has to be larger in size than ε₂ in both, and no such range is 0.05 eV wide. Within that stretch it comes nearest at 1.24 eV, where ε is 2.7 + 32i along a, −12 + 52i along b and 8.1 + 38i along c."]}, "run_times": {"this_property": ["r²SCAN single point with independent-particle optics (14 atoms, 160 k-points, 80-point k-mesh for the optics, 216 bands, k·p interpolation between the k-points): 3.2 min on 4 vCPUs (AMD EPYC)."]}}